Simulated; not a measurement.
{"formula": "ZrAsS", "space_group": "Immm", "property": "relaxed structure and formation energy", "method": {"name": "r²SCAN", "program": "dft", "known_error": "On compounds other than oxides and halides in our tests, it missed measured formation enthalpies by 0.06 eV per atom and volumes by 1.6% on average. Its competing phases and elements may have used any of our builds. Put on one zero, their energies agreed within 0.13 meV per atom in nine of ten, but about one magnetic run in fifty ended in another state."}, "notes": ["A learned potential took the relaxation's first steps, and DFT finished it. No distortion of lower symmetry was looked for, except any that an order of spins or orbitals brings, so the crystal may be unstable against one.", "The hull is built from a list of measured and predicted phases of these elements, in the same method. Most of those were relaxed by a learned potential and then loosely by DFT, which in a few left the potential's cell as it was.", "In our tests the cohesive energies of 22 transition metals missed by 0.4 eV per atom on average, and a compound carries its elements' errors in proportion.", "The states at the Fermi level are averaged over about 0.1 eV.", "Our list of phases has no other structure of this formula, so none was compared."], "values": {"formation_energy_eV_per_atom": -1.415, "energy_above_hull_meV_per_atom": 0, "cohesive_energy_eV_per_atom": 5.25, "band_gap_eV": 0.0, "states_at_fermi_level_per_eV_per_atom": 0.2, "unenhanced_sommerfeld_coefficient_mJ_per_K2_per_mol_of_atoms": 0.46, "density_g_per_cm3": 5.67, "volume_Å3_per_atom": 19.36, "magnetic_order": "none", "dimensions_of_bonding": 3, "is_polar": false, "nearest_neighbours_Å": {"As–As": 2.42, "Zr–S": 2.6}, "neighbours": {"Zr": "4 S (2 at 2.60 and 2 at 2.72 Å), 4 As at 2.85 Å and 1 Zr at 3.46 Å", "As": "2 As at 2.42 and 2.69 Å and 4 Zr at 2.85 Å", "S": "4 Zr (2 at 2.60 and 2 at 2.72 Å)"}, "lowest_mixture_of_other_formulas": [{"formula": "ZrAs2", "space_group": "Pnma", "share_of_atoms": 0.5, "formation_energy_eV_per_atom": -0.959, "structure_is_from": "the Materials Project"}, {"formula": "ZrS2", "space_group": "P-3m1", "share_of_atoms": 0.5, "formation_energy_eV_per_atom": -1.793, "structure_is_from": "the Materials Project"}], "energy_above_that_mixture_meV_per_atom": -39}, "structure": {"cell": {"a": 3.646, "b": 5.111, "c": 12.468}, "sites": [["Zr", "4i", 0, 0, 0.3612], ["As", "4g", 0, 0.2367, 0], ["S", "4j", 0.5, 0, 0.2124]], "relaxed_in": "r²SCAN", "before_relaxation": {"source": "a calculated one, made by putting other elements into a structure from the Materials Project or the Crystallography Open Database and relaxing it with the learned potential PET-OMat", "space_group": "Immm", "cell": {"a": 3.692, "b": 5.129, "c": 12.475}, "sites": [["Zr", "4i", 0, 0, 0.3607], ["As", "4g", 0, 0.2398, 0], ["S", "4j", 0.5, 0, 0.2126]]}}, "notes_on_the_results": {"notes": ["Through its 4 As and 4 S, Zr shares faces with 3 Zr, edges with 6 Zr, and corners with 2 Zr.", "The formation energy is relative to ω-Zr (lower in r²SCAN than its usual form), black As (not its usual form) and orthorhombic S₈.", "The relaxed crystal is itself among the listed phases, one from Alexandria.", "No lower state came from starting with parallel spins.", "It has no gap, as the valence and conduction bands overlap, by at least 0.35 eV."]}, "run_times": {"relaxation_and_ground_state": ["r²SCAN single point, 5 runs (6 atoms): from 8 s (72 k-points, spin-polarised) to 17 s (800 k-points) on 4 vCPUs (AMD EPYC), summing to 61 s.", "r²SCAN relaxation (6 atoms, 320 k-points, 6 steps): 17 s on 4 vCPUs (AMD EPYC).", "r²SCAN relaxation (6 atoms, 800 k-points, 4 steps): 10 s on 16 vCPUs (AMD EPYC).", "r²SCAN single point with band energies, 2 runs (6 atoms, 384 k-points): 8 s (bands at 306 k-points) and 22 s (bands at 1,205 k-points) on 16 vCPUs (AMD EPYC).", "r²SCAN single point with band energies, 2 runs (6 atoms, 384 k-points, bands at 25 k-points): 10 s each on 4 vCPUs (AMD EPYC).", "Together these used 17 vCPU-minutes."]}}